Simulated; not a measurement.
{"formula": "K6Na3GaSb4", "space_group": "P6_3/mmc", "property": "spin–orbit splittings at the band edges", "method": {"name": "r²SCAN with spin–orbit coupling", "program": "dft", "known_error": "In our tests on 11 semiconductors with no atom heavier than tellurium, r²SCAN's split-off energies were typically 5% under the measured ones (in Carrier and Wei, arXiv:cond-mat/0403409), while its gaps are usually too narrow, and its spin splittings have had only one test against measurement (Sakano et al., arXiv:1205.3005)."}, "notes": ["The bands, and so the gap, were made self-consistent with spin–orbit coupling, with no atom moved.", "The crystal has an inversion, which with time reversal keeps every level twofold, so no band's spins are split.", "The remaining notes are on the crystal's structure and ground state.", "Without spin–orbit coupling, a narrow gap in r²SCAN+rVV10 of a compound of Sb, Te, Hg or Tl can be too wide as well as too narrow."], "structure": {"cell": {"a": 10.103, "c": 10.422}, "sites": [["K", "12k", 0.208, 0.416, 0.5384], ["Na", "6h", 0.1153, 0.2306, 0.25], ["Ga", "2c", "1/3", "2/3", 0.25], ["Sb", "2a", 0, 0, 0], ["Sb", "6h", 0.482, 0.964, 0.25]], "relaxed_in": "r²SCAN+rVV10", "starting_structure": "a calculated one from the Materials Project"}, "values": {"r²SCAN_gap_without_the_coupling_eV": 1.18, "r²SCAN_gap_with_the_coupling_eV": 1.12, "valence_top_at": "Γ", "conduction_bottom_at": "Γ", "valence_spin_splitting_meV": 0, "valence_spin_splitting_coefficient_α_eV_Å": 0, "conduction_spin_splitting_meV": 0, "conduction_spin_splitting_coefficient_α_eV_Å": 0}, "ground_state": {"method": "r²SCAN+rVV10", "program": "dft", "energy_above_hull_meV_per_atom": 0, "magnetic_order": "none"}, "notes_on_the_results": {"notes": ["Without the coupling, neither edge is a threefold level that lies clear of the other bands, so no split-off energy is given."]}, "run_times": {"this_property": ["r²SCAN single point (28 atoms, 3×3×3 k-mesh): 24 s on 4 vCPUs (AMD EPYC).", "r²SCAN single point (28 atoms, 4×4×4 k-mesh): 7 s on 16 vCPUs (AMD EPYC).", "r²SCAN single point with band energies, 3 runs (28 atoms, 3×3×3 k-mesh): from 12 s (bands at 6 k-points) to 18 s (bands at 18 k-points) on 16 vCPUs (AMD EPYC), summing to 45 s.", "r²SCAN+SOC single point with band energies (28 atoms, 3×3×3 k-mesh, with a search for the band edges over many further k-points): 35 s on 16 vCPUs (AMD EPYC).", "Together these used 25 vCPU-minutes."]}}